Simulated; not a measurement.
{"formula": "LaGdOs2P2O2", "space_group": "P4mm", "property": "magnetic ground state among collinear orders", "method": {"name": "r²SCAN", "program": "dft", "known_error": "On compounds whose moments are Gd's in our tests, it told rightly whether a magnet has a net moment or is an antiferromagnet in 74 of 88, and gave a net moment to 14 of the 68 antiferromagnets. Its competing phases and elements may have used any of our builds. Put on one zero, their energies agreed within 0.13 meV per atom in nine of ten, but about one magnetic run in fifty ended in another state."}, "notes": ["The moments are spins alone, and a site's is that within a sphere whose radius is about 0.4 of its atom's shortest bond.", "The values with spin–orbit coupling rest on a further run, with no atom moved and the spins started along c. All the others leave it out.", "r²SCAN can choose the wrong magnetic order in a metal."], "caution": "Some of these results are doubtful; see the notes after them.", "structure": {"cell": {"a": 4.024, "c": 8.277}, "sites": [["La", "1a", 0, 0, 0], ["Gd", "1b", 0.5, 0.5, 0.2822], ["Os", "2c", 0.5, 0, 0.6351], ["P", "1a", 0, 0, 0.4931], ["P", "1b", 0.5, 0.5, 0.7802], ["O", "2c", 0.5, 0, 0.1514]], "relaxed_in": "r²SCAN", "starting_structure": "a calculated one from the Open Quantum Materials Database"}, "values": {"magnetic_order": "antiferromagnetic", "kind_of_order_is_decided_in_this_method": false, "net_moment_μB_per_formula_unit": 0.0, "site_moments_μB": {"Gd": [6.85, -6.85]}, "with_spin_orbit": {"sizes_of_spin_moments_μB": {"Gd": 6.82}}, "without_it_on_the_same_k_points": {"sizes_of_spin_moments_μB": {"Gd": 6.85}}, "list_of_orders": [{"order": "the ground state's order (spins opposed in all of the Gd–Gd pairs at 4.02 Å and none at 8.29 Å)", "energy_meV_per_magnetic_atom": -1.8}, {"order": "spins opposed in all of the Gd–Gd pairs at 4.02 Å and all at 8.29 Å", "energy_meV_per_magnetic_atom": -1.6}, {"order": "spins opposed in half of the Gd–Gd pairs at 4.02 Å and all at 8.29 Å", "energy_meV_per_magnetic_atom": -0.7}, {"order": "spins opposed in half of the Gd–Gd pairs at 4.02 Å and none at 8.29 Å", "energy_meV_per_magnetic_atom": -0.7}, {"order": "parallel spins", "energy_meV_per_magnetic_atom": 0}]}, "ground_state": {"method": "r²SCAN", "program": "dft", "energy_above_hull_meV_per_atom": 3}, "notes_on_the_results": {"notes": ["By their coarse meshes of k-points, the list's energies can be several meV off.", "The magnetic order is undecided, since the lowest states are too close to rank with confidence. One of them has a net moment of 7.0 μB per formula unit, and the values are for another. Spins are opposed in all of the Gd–Gd pairs at 4.02 Å and in none at 5.69 Å. The spins form alternating (110) layers, 2.8 Å apart.", "This is the lowest state found from six collinear starts. The list's distances and energies, per Gd, are from rougher runs with fewer k-points, on the structure relaxed from parallel spins. With the two compared states relaxed and with the full k-points, this state lies 1.8 meV per Gd below parallel spins. The list leaves out further states, from 0.0 up.", "The ground state's bands, in r²SCAN, touch or overlap only slightly, and that functional can close a real gap."]}}